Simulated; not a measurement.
{"formula": "Cs2Mg(SCN)4·2H2O", "space_group": "C2/c", "property": "relaxed structure and formation energy", "method": {"name": "r²SCAN+rVV10", "program": "dft", "known_error": "On molecular and organic crystals with hydrogen in our tests, none with a Hubbard U, it put 14 formation energies 0.1 eV per atom below their measured enthalpies, and made volumes 5% too small, on average. Its competing phases and elements may have used one too. Put on one zero, their energies agreed within 0.13 meV per atom in nine of ten, but about one magnetic run in fifty ended in another state."}, "notes": ["A learned potential took the relaxation's first steps, and DFT finished it. No distortion of lower symmetry was looked for, except any that an order of spins or orbitals brings, so the crystal may be unstable against one.", "The hull is built from a list of measured and predicted phases of these elements, in the same method. Most of those were relaxed by a learned potential and then loosely by DFT, which in a few left the potential's cell as it was.", "A label such as C1 counts that element's sites, in the structure's order.", "Our list of phases has no other structure of this formula, so none was compared.", "The gap in r²SCAN+rVV10 is typically 20 to 30% too narrow, by our tests."], "structure": {"cell": {"a": 15.512, "b": 11.355, "c": 11.187, "beta": 133.22}, "sites": [["Cs", "8f", 0.1472, 0.3679, 0.1597], ["Mg", "4a", 0, 0, 0], ["C", "8f", 0.0973, 0.2413, 0.4668], ["C", "8f", 0.2422, 0.1211, 0.117], ["O", "8f", 0.1078, 0.0525, 0.7471], ["N", "8f", 0.0553, 0.1512, 0.4578], ["N", "8f", 0.1484, 0.0911, 0.0616], ["H", "8f", 0.108, 0.1349, 0.772], ["H", "8f", 0.1119, 0.0067, 0.8238], ["S", "8f", 0.1267, 0.3417, 0.8045], ["S", "8f", 0.1523, 0.3674, 0.4817]], "relaxed_in": "r²SCAN+rVV10", "before_relaxation": {"source": "a calculated one from the Materials Cloud three-dimensional crystals database, as copied in the data set Massive Atomic Diversity", "space_group": "C2/c", "cell": {"a": 15.517, "b": 11.311, "c": 11.179, "beta": 132.5}, "sites": [["Cs", "8f", 0.15, 0.3654, 0.1658], ["Mg", "4a", 0, 0, 0], ["C", "8f", 0.0938, 0.2449, 0.4662], ["C", "8f", 0.2442, 0.1183, 0.117], ["O", "8f", 0.1052, 0.0614, 0.7425], ["N", "8f", 0.0513, 0.1543, 0.4575], ["N", "8f", 0.1507, 0.086, 0.0614], ["H", "8f", 0.1073, 0.148, 0.7593], ["H", "8f", 0.11, 0.0248, 0.8264], ["S", "8f", 0.1257, 0.3432, 0.805], ["S", "8f", 0.1486, 0.3713, 0.4791]]}}, "values": {"formation_energy_eV_per_atom": -0.675, "energy_above_hull_meV_per_atom": 99, "cohesive_energy_eV_per_atom": 4.52, "band_gap_eV": 4.29, "gap_is_direct": false, "least_direct_gap_eV": 4.31, "density_g_per_cm3": 2.58, "volume_Å3_per_atom": 17.1, "magnetic_order": "none", "dimensions_of_bonding": 3, "is_polar": false, "nearest_neighbours_Å": {"O–H": 0.97, "C–N": 1.18, "C–S": 1.62, "Mg–N": 2.11, "Cs–O": 3.31}, "neighbours": {"Cs": "1 O at 3.31 Å, 4 C at 3.33 to 3.47 Å, 4 N at 3.33 to 3.56 Å and 6 S at 3.55 to 3.86 Å [2 more S at 3.98 to 4.03 Å]", "Mg": "4 N (2 at 2.11 and 2 at 2.16 Å) and 2 O at 2.11 Å [MgN₄O₂ octahedron]", "C1 and C2": "1 N at 1.18 Å, 1 S at 1.62 Å (N–C–S 178°) and 2 Cs at 3.33 to 3.47 Å", "O": "2 H at 0.97 and 0.98 Å (106° apart), 1 Mg at 2.11 Å and 1 Cs at 3.31 Å", "N1 and N2": "1 C at 1.18 Å, 1 Mg at 2.11 to 2.16 Å and 2 Cs at 3.33 to 3.56 Å", "H1": "1 O at 0.98 Å, facing 1 S at 2.36 Å (O–H···S 167°)", "H2": "1 O at 0.97 Å, facing 1 N at 2.50 Å (O–H···N 125°)", "S1 and S2": "1 C at 1.62 Å and 3 Cs at 3.55 to 3.86 Å"}, "lowest_mixture_of_other_formulas": [{"formula": "C3H6N6", "space_group": "P2_1/c", "share_of_atoms": 0.476, "formation_energy_eV_per_atom": -0.23}, {"formula": "Cs2S5", "space_group": "P2_12_12_1", "share_of_atoms": 0.167, "formation_energy_eV_per_atom": -0.779, "structure_is_from": "the Materials Project"}, {"formula": "Cs2S3", "space_group": "Cmc2_1", "share_of_atoms": 0.119, "formation_energy_eV_per_atom": -1.021, "structure_is_from": "the Materials Project"}, {"formula": "MgCO3", "space_group": "R-3c", "share_of_atoms": 0.119, "formation_energy_eV_per_atom": -2.26, "structure_is_from": "the Materials Project"}, {"formula": "C", "share_of_atoms": 0.071}, {"formula": "MgO", "space_group": "Fm-3m", "share_of_atoms": 0.048, "formation_energy_eV_per_atom": -3.026, "structure_is_from": "the Materials Project"}], "energy_above_that_mixture_meV_per_atom": 99}, "notes_on_the_results": {"notes": ["The formation energy is relative to bcc Cs, hcp Mg, graphite, O₂ molecules, N₂ molecules, H₂ molecules and orthorhombic S₈.", "No moments survive from a start with parallel spins.", "The band gap is indirect, from the zone-boundary point k = (0, 1, 0) to the zone-boundary point k = (0.5, 0.5, −0.5). The least direct gap lies at the zone-boundary point k = (0.5, 0.5, −0.5). Here k is in the reciprocal axes of the conventional cell."]}, "run_times": {"relaxation_and_ground_state": ["The learned potential PET-MAD, first guess at the structure, which DFT may not use (42 atoms): 23 s on 4 vCPUs (AMD EPYC).", "r²SCAN+rVV10 single point, 2 runs (42 atoms): 15 s (16 k-points, spin-polarised) and 17 s (60 k-points) on 16 vCPUs (AMD EPYC).", "r²SCAN+rVV10 relaxation (42 atoms, 16 k-points, 7 steps): 19 s on 16 vCPUs (AMD EPYC).", "r²SCAN+rVV10 single point with band energies, 2 runs (42 atoms, 16 k-points): 22 s (bands at 55 k-points) and 25 s (bands at 53 k-points) on 16 vCPUs (AMD EPYC).", "Together these used 28 vCPU-minutes."]}}